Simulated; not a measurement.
{"formula": "Mg2FeRuO6", "space_group": "R3", "property": "piezoelectric response", "method": {"name": "r²SCAN+U (U = 2.5 eV on Fe), from the Berry phases and stresses of strained cells, the Born charges and the vibrations at Γ, at 0 K, with those charges from Berry phases, and with the electronic permittivity in HSE06, in its magnetic order", "program": "dft", "known_error": "In our tests of r²SCAN on three crystals like wurtzite, d₃₃ was 2 to 20% from the measured one, and a soft crystal's coefficients, or those whose electrons' and atoms' parts largely cancel, can be much further off; none of those tests was on a magnet."}, "notes": ["Perturbation theory here doesn't take r²SCAN with spin, so the electronic permittivity, on which k² and g rest in part, is HSE06's. In our tests HSE06's electronic permittivity was 5% below the measured one in MnO, and 7 to 25% below PBEsol+U's in four oxides.", "The coefficients are the independent ones of one domain, in Voigt's notation, with x along a and y in the plane of a and b. e is for a held strain, and d for a free crystal. Both change sign in the inverted crystal.", "The remaining notes are on the crystal's structure and ground state.", "r²SCAN+U can choose the wrong magnetic order, or give one to a crystal that really has none."], "caution": "Some of these results are doubtful; see the notes after them.", "structure": {"cell": {"a": 5.091, "c": 13.684}, "sites": [["Mg", "3a", 0, 0, 0], ["Mg", "3a", 0, 0, 0.4977], ["Fe", "3a", 0, 0, 0.2115], ["Ru", "3a", 0, 0, 0.7031], ["O", "9b", 0.0395, 0.3448, 0.772], ["O", "9b", 0.0416, 0.6826, 0.2743]], "relaxed_in": "r²SCAN+U (U = 2.5 eV on Fe)", "starting_structure": "a calculated one from the Alexandria database"}, "values": {"largest_longitudinal_e_C_per_m2": 1.44, "largest_longitudinal_d_pC_per_N": 7.4, "largest_shear_d_pC_per_N": 14.5, "size_of_hydrostatic_d_pC_per_N": 3.5, "largest_longitudinal_g_mV_m_per_N": 39.4, "largest_thickness_coupling_k2_percent": 4.0, "largest_shear_thickness_coupling_k2_percent": 7.9, "largest_clamped_film_e31f_C_per_m2": 0.95, "largest_harvesting_figure_GPa": 4.9, "e_C_per_m2": {"e11": -0.15, "e14": -0.02, "e15": 1.09, "e22": 0.43, "e31": 0.23, "e33": 1.23}, "d_pC_per_N": {"d11": -1.1, "d14": -0.4, "d15": 13.0, "d22": 3.0, "d31": -0.8, "d33": 5.0}, "elastic_constants_GPa": {"C11": 316, "C12": 131, "C13": 117, "C33": 280, "C44": 88.9, "C14": 9.7, "C15": 5.3}}, "ground_state": {"method": "r²SCAN+U", "program": "dft", "energy_above_hull_meV_per_atom": 6, "magnetic_order": "ferrimagnetic"}, "notes_on_the_results": {"notes": ["The longitudinal e is largest in size along (x, y, z) = (0.08, 0.71, 0.70), at +1.44 C/m². Of that, +0.08 comes from the electrons with the atoms held, and +1.36 from the atoms' shifts.", "A plate's most nearly longitudinal thickness vibration has a coupling k² of up to 4.0%, with the plate's normal along (x, y, z) = (0.09, 0.71, 0.70). Along it, the static permittivity with the cell held is 19.9, and the stiffness against stretching is 285 GPa. A shear thickness vibration's k² is up to 7.9%, with the normal along (x, y, z) = (0.93, 0.34, 0.13). Its motion is along (x, y, z) = (−0.12, −0.12, 0.99), with an e of 1.12 C/m² in size and a stiffness at zero field of 86.1 GPa. The static permittivity along that normal is 19.4.", "In a film that its substrate holds in the plane, the transverse coefficient e₃₁,f, which is the charge on its faces for a stretch in the plane, is up to 0.95 C/m² in size, with the film's normal along (x, y, z) = (0.14, 0.92, 0.36). With that normal, e₃₁,f is −0.95 C/m² for a stretch along (x, y, z) = (0.99, −0.09, −0.14), against −0.68 for one across that. Of the −0.95, +0.12 comes from the electrons with the atoms held, and −1.07 from the atoms' shifts, to which the vibration at 237 cm⁻¹ (61% Fe, 22% O and 13% Ru, by kinetic energy) gives −0.86. The harvesting figure e₃₁,f²/ε is up to 4.9 GPa, with the normal along (x, y, z) = (0.14, 0.92, 0.37), where the film's relative permittivity is 20.7.", "In size, the largest longitudinal d is 7.4 pC/N, along (x, y, z) = (0.10, 0.80, 0.60). The largest voltage coefficient g of a plate with electrodes on its faces, which is d over the free crystal's permittivity, both along its normal, is 39.4 mV m/N, along (x, y, z) = (0.10, 0.80, 0.60). The largest shear coefficient of any cut is 14.5 pC/N in size, with the field along (x, y, z) = (0.60, 0.80, 0.00), and the shear in a plane that contains the field. The hydrostatic coefficient, which is the polarisation that an equal pressure on all sides gives, is 3.5 pC/N in size. For a field along the polar axis, in whichever sense gives the larger result, the least of the three principal strain coefficients is −0.8 pC/N. That is no further from zero than its error of 0.8 pC/N, so its sign isn't settled.", "For comparison, the crystal was relaxed again and calculated wholly in PBEsol, with a U of 3.5 eV on Fe and 3.5 eV on Ru. Its volume there is 0.3% smaller. Its gap on the k-mesh is then 1.22 eV. That gives a largest longitudinal e of 1.36 C/m² and d of 7.5 pC/N. That relaxation, and any run in PBEsol with phonons or Berry phases, count in this record's times, but not in its values.", "The remaining notes are on the crystal's structure and ground state.", "The crystal has moments on Ru, which has no U, and in our tests on such compounds the gap in r²SCAN+U was typically a third of HSE06's.", "The ground state leaves out spin–orbit coupling, which is strong on Ru, and can change or remove the moments, and with them the order and any gap."]}, "run_times": {"this_property": ["r²SCAN+U finite-difference Γ-point phonons with their ground state (10 atoms, 162 k-points, spin-polarised): 1.7 min on 16 vCPUs (AMD EPYC).", "r²SCAN+U single point with Berry-phase polarisation, 2 runs (10 atoms, spin-polarised): 19 s (6×6×6 k-mesh) and 28 s (7×7×7 k-mesh) on 4 vCPUs (AMD EPYC).", "r²SCAN+U single point with Berry-phase polarisation, 24 runs (10 atoms, spin-polarised): from 11 s (6×6×6 k-mesh) to 26 s (7×7×7 k-mesh) on 16 vCPUs (AMD EPYC), summing to 5.9 min.", "HSE06 single point (10 atoms, 50 k-points, spin-polarised): 19 s on 16 vCPUs (AMD EPYC).", "HSE06 DFPT permittivity and Born charges with their ground state (10 atoms, 50 k-points, further k-points of its own for the field's response, spin-polarised): 2.3 min on 16 vCPUs (AMD EPYC).", "PBEsol+U single point, 2 runs (10 atoms, spin-polarised): 11 s (98 k-points) and 23 s (432 k-points) on 4 vCPUs (AMD EPYC).", "PBEsol+U relaxation (10 atoms, 98 k-points, spin-polarised, 6 steps): 16 s on 4 vCPUs (AMD EPYC).", "PBEsol+U single point with band energies (10 atoms, 432 k-points, bands at 93 k-points, spin-polarised): 9 s on 16 vCPUs (AMD EPYC).", "PBEsol+U single point with band energies, 2 runs (10 atoms, 432 k-points, spin-polarised): 20 s (bands at 7 k-points) and 21 s (bands at 21 k-points) on 4 vCPUs (AMD EPYC).", "PBEsol+U DFPT Γ-point phonons, permittivity and Born charges with their ground state (10 atoms, 6×6×6 k-mesh, further k-points of its own for the field's response, spin-polarised): 35 s on 16 vCPUs (AMD EPYC).", "PBEsol+U single point with Berry-phase polarisation (10 atoms, 7×7×7 k-mesh, spin-polarised): 19 s on 4 vCPUs (AMD EPYC).", "PBEsol+U single point with Berry-phase polarisation, 4 runs (10 atoms, 7×7×7 k-mesh, spin-polarised): 15 to 17 s each on 16 vCPUs (AMD EPYC), summing to 65 s.", "Together these used 3.4 vCPU-hours."]}}